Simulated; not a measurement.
{"formula": "CeTe3", "space_group": "Cmcm", "property": "relaxed structure and ground state", "method": {"name": "PBE+D3", "program": "dft", "in_general": "The crystal is relaxed with density functional theory in a plane-wave PAW code, using PBE+D3, with spin. That is PBE, a GGA functional, with the D3(BJ) correction for dispersion forces. DFT starts from a learned potential's guess (PET-MAD or PET-OMat) where that lies near the starting structure, and from the starting structure too where the guess goes far. A few collinear magnetic orders are tried wherever a moment survives, and the relaxation keeps the starting symmetry unless such an order lowers it. All this is at 0 K, for perfectly ordered crystals, without zero-point energy, spin–orbit coupling or a Hubbard U.", "caveats": ["The ground state's runs didn't search the filling of the open d or f shell, so a state of lower energy, perhaps with a gap, may have been missed."]}, "notes": ["Ce's 4f electrons are in the valence. Functionals often place such levels poorly, and we haven't tested PBE+D3 on them."], "values": {"volume_Å3_per_atom": 29.87, "density_g_per_cm3": 7.27, "formation_energy_eV_per_atom": -0.982, "band_gap_eV": 0.0, "magnetic_order": "antiferromagnetic", "net_spin_moment_μB_per_formula_unit": 0.0, "largest_atomic_spin_moment_μB": 0.72}, "structure": {"cell": {"a": 4.361, "b": 25.059, "c": 4.373}, "sites": [["Ce", "4c", 0, 0.1671, 0.25], ["Te", "4c", 0, 0.2967, 0.25], ["Te", "4c", 0, 0.57, 0.25], ["Te", "4c", 0, 0.9302, 0.25]], "relaxed_in": "PBE+D3", "starting_structure": "a calculated one from the Materials Project", "before_relaxation": {"space_group": "Cmcm", "cell": {"a": 4.391, "b": 26.255, "c": 4.393}, "sites": [["Ce", "4c", 0, 0.1689, 0.25], ["Te", "4c", 0, 0.2951, 0.25], ["Te", "4c", 0, 0.5741, 0.25], ["Te", "4c", 0, 0.9261, 0.25]]}}, "notes_on_the_results": {"notes": ["Relaxed CeTe₃: space group Cmcm, 8 atoms in the primitive cell, 29.87 Å³ per atom, 7.27 g/cm³", "Neighbours: Ce has 9 Te at 3.22 to 3.28 Å. Te1 has 5 Ce (4 at 3.22 and 1 at 3.25 Å). Te2 has 4 Te at 3.09 Å and 2 Ce at 3.27 Å. Te3 has 4 Te at 3.09 Å and 2 Ce at 3.28 Å.", "The strongest bonds, judged by their lengths, form layers, and the shortest contact between those is Te–Te at 4.13 Å.", "Formation energy: −0.982 eV per atom, from fcc Ce (space group Fm-3m) and trigonal Te (space group P3_121).", "Magnetism: undecided, since the lowest states are too close to rank with confidence. One has a net moment of 0.7 μB per formula unit, and the results here are for another, which is antiferromagnetic, with no net moment. Spins are parallel out to 4.37 Å, and opposed in all of the Ce–Ce pairs at 5.18 Å and in none at 6.18 Å. The spins form alternating (010) layers, 4.2 to 8.4 Å apart. The pairs that Te bridges at over 140° are Ce–Te–Ce at 6.18 Å (147°), all parallel. The moments within atomic spheres, whose radii are about 0.4 of each atom's shortest bond and so grow with it, are Ce ±0.72 μB.", "This is the lowest state found from ten collinear starts. On the structure relaxed from parallel spins, rougher runs with fewer k-points give the states these energies in meV per Ce, by the share of Ce–Ce pairs that are opposed: this order (none at 4.37 Å, all at 5.18 Å, none at 6.18 Å and all at 8.62 Å), −2.3; parallel, 0; all at 4.37 Å, half at 5.18 Å, none at 6.18 Å and half at 8.62 Å, +1.0; 3/4 at 4.37 Å, half at 5.18 Å, half at 6.18 Å and half at 8.62 Å, +10.4; half at 4.37 Å, half at 5.18 Å, all at 6.18 Å and half at 8.62 Å, +21. With each relaxed and with the full k-points, this state lies 2.8 meV per Ce below parallel spins. The list leaves out further states, from +15.1 up.", "Band gap (PBE+D3): none, so it is a metal. The density of states at the Fermi level, averaged over about 0.1 eV, is 1.19 per eV per atom."]}, "run_times": {"this_calculation": ["PBE+D3 single point, 8 runs: from 6 s (8 atoms, 160 k-points, light settings) to 4.0 min (8 atoms, 160 k-points, spin-polarised, light settings) on 4 vCPUs, summing to 13 min.", "PBE+D3 single point, 5 runs (spin-polarised, light settings): from 22 s (16 atoms, 80 k-points) to 2.5 min (16 atoms, 144 k-points) on 16 vCPUs (AMD EPYC), summing to 6.3 min.", "PBE+D3 relaxation, 3 runs (8 atoms, spin-polarised): from 49 s (144 k-points, 8 steps) to 3.8 min (495 k-points, 6 steps) on 16 vCPUs (AMD EPYC), summing to 6.3 min.", "PBE+D3 single point with band energies (8 atoms, 495 k-points, bands at 177 k-points, spin-polarised): 99 s on 16 vCPUs (AMD EPYC).", "s-dftd3, D3 dispersion energies at several volumes (8 atoms): 2 s on 4 vCPUs (AMD EPYC).", "Together these used 4.6 vCPU-hours."]}}